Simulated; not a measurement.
{"formula": "CaRuO4", "space_group": "P-1", "property": "altermagnetism and spin splitting", "method": {"name": "r²SCAN", "program": "dft", "known_error": "Its classing of a given order agreed with a second analysis for all 137 antiferromagnets in our tests, so it is as sure as the calculated order and structure."}, "notes": ["These values belong to the calculated collinear order, which may well not be the real one, and another order would have others.", "The remaining notes are on the crystal's structure and ground state.", "r²SCAN can choose the wrong magnetic order, or give one to a crystal that really has none."], "caution": "The crystal's structure or ground state is in some doubt; see the notes after the results.", "values": {"is_altermagnet": false, "largest_spin_moment_within_a_sphere_μB": 0.8}, "structure": {"cell": {"a": 5.057, "b": 5.333, "c": 6.475, "alpha": 111.15, "beta": 107, "gamma": 93.1}, "sites": [["Ca", "2i", 0.1125, 0.352, 0.2359], ["Ru", "2i", 0.3864, 0.1353, 0.7136], ["O", "2i", 0.1267, 0.3006, 0.5902], ["O", "2i", 0.2209, 0.058, 0.9002], ["O", "2i", 0.2961, 0.6467, 0.0876], ["O", "2i", 0.452, 0.7981, 0.5565]], "relaxed_in": "r²SCAN", "starting_structure": "a calculated one from the Alexandria database"}, "ground_state": {"method": "r²SCAN", "program": "dft", "energy_above_hull_meV_per_atom": 14, "magnetic_order": "antiferromagnetic"}, "notes_on_the_results": {"notes": ["In the calculated order, spins are parallel out to 3.20 Å, and opposed in all of the Ru–Ru pairs at 3.90 Å and in all at 4.10 Å. The real crystal's pattern can be another.", "It isn't an altermagnet, since a translation takes one spin's atoms to the other's, which makes the two spins' bands the same at every k-point. None of the orders that were searched is one.", "The remaining notes are on the crystal's structure and ground state.", "The crystal's relaxation began in space group I4_1/a with 12 atoms in the primitive cell, and didn't keep that symmetry.", "Another structure of this formula, one from OQMD in space group Pbcn, lies 10 meV per atom below the crystal.", "Without a U, the gap in r²SCAN of a compound with moments on an open d shell can be several times too narrow.", "The ground state leaves out spin–orbit coupling, which is strong on Ru, and can change or remove the moments, and with them the order and any gap."]}}